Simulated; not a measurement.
{"material": "amorphous SiO₂/largely crystalline HfO₂ with an oxide layer of 50% Ga and 50% Sc, at 3.6×10¹⁴ cations/cm²", "family": "thinner and thicker dipole layers between amorphous silica and largely crystalline hafnia", "design": {"dopant": "Sc", "codopant": "Ga", "share": 50, "cations": 4}, "added_cations_1e14_per_cm2": {"Ga": 1.81, "Sc": 1.81}, "method": "Learned potentials made this structure. NEP89 quenched the two films, and PET-MAD relaxed them, and then, with every mass set to 25 u, melted the middle of the stack at 5000 K, held it at 3200 K for 4.5 ps, cooled it to 1400 K in 9 ps and then to 100 K, and relaxed it. r²SCAN at 500 eV (PAW, Γ point, dipole correction) then relaxed it for up to 12 steps, towards 0.12 eV/Å. Atoms tagged 0 stayed where the potentials put them, and those tagged 2 moved as one body. The undoped stacks' and crystalline oxides' values were calculated beforehand in the DFT code, with the same PAW files. A threshold shift is the vacuum step of a blank, which is the same stack with a layer of HfO₂, less this stack's. The blank's layer has as many cations as this one. What HSE06 adds to the blank is taken from a blank with eight. No cell was tested for whether bonds still join the silica to the hafnia.", "check_against_measurements": "At this dose the method failed its check. With La, Al and Y, mean shifts from the blank were 0.165 V off, where predicting no shift gives 0.166, though the three came out in the measured order. From the stack with no layer, which wasn't the check's zero, they were 0.05 V off. The measured values were interpolated or scaled from other doses, and the other elements and quantities are unchecked at this one. No measured shift was compared for Ga. Measured with Sc alone, in other stacks: −0.05 V for a whole film of its oxide, with fixed charge taken out (Adachi et al., ECS Transactions 11(4), 157, 2007).", "limits": "There is no silicon channel, gate metal or fixed charge, and the layer was put at the interface by hand. The potentials have no explicit long-range electrostatics. PET-MAD's energies favour large dipoles more than r²SCAN's do, so it probably exaggerates differences between layers. The slab's free faces can set its gap. The melt's height is fixed by an assumed volume for each oxide, which the added thickness mostly repeats.", "note": "This is one small glass. Its step scatters from glass to glass by 0.6 to 1.2 V, depending on the layer, so only the mean of many is a prediction. A state's shares are as the DFT code divides it among the atoms, and another division would give other shares.", "zero_of_the_shifts": "The blank only adds HfO₂ to HfO₂, which should shift nothing, yet its vacuum step lies 0.21 ± 0.05 V from that of the stack with no layer, for an unknown cause. So the zero of these shifts is unsure by about that much, and those from the blank were mostly more negative than the measured ones. This layer's mean shift is negative from the blank and positive from the stack with no layer, so the calculation doesn't show which way it moves a threshold.", "threshold_shift_of_all_cells_V": {"mean": -0.055, "standard_error": 0.077, "cells": 127, "mean_from_the_stack_with_no_layer": 0.153}, "r2SCAN": {"vacuum_step_hafnia_less_silica_eV": -0.785, "slab_gap_eV": 4.155, "highest_filled_state_shares": {"Si": 0.0, "O": 0.95, "Hf": 0.04, "Ga": 0.01, "Sc": 0.01}, "lowest_empty_state_shares": {"Si": 0.03, "O": 0.48, "Hf": 0.15, "Ga": 0.25, "Sc": 0.09}, "threshold_shift_V": -0.817, "largest_force_left_eV_per_angstrom": 0.102, "dopants": {"Ga": {"effective_coordination_number": 3.86, "oxygen_bond_angstrom": 1.868, "share_of_its_oxygens_on_Si": 0.0, "share_of_its_oxygens_on_Hf": 0.86}, "Sc": {"effective_coordination_number": 4.75, "oxygen_bond_angstrom": 2.086, "share_of_its_oxygens_on_Si": 0.5, "share_of_its_oxygens_on_Hf": 0.7}}, "Si_O_Si_bridges": 45, "oxygens_on_one_Si": 6, "O_O_bonds": 0}, "structure_from_the_learned_potentials": {"cell_angstrom": [10.5, 10.5, 28.0], "elements": "Si Si O O Si O O Si O Si Si Si O O O O Si Si O O O O Si O O O O O Si O Si O O O O O Si O Si O Si O O O O O O O O O Si O Si Si Si Si O Si O O O O O Si Si O O O O O O Si O O O O O O Hf O O O O O Hf O O Hf O Hf O O Hf O O O Hf Hf O Hf Hf O O Hf O O O O Hf Hf O Hf Hf Hf O O O O Hf O O O O O O O Hf O Hf Hf O O Hf O O O O Hf Hf Hf O Hf O O Ga Ga Sc Sc O O O O O O", "tags": "1001111011100101110100101010010110101001110001111110100011100001001110101122122121122222211111211212222112122221212111122211111121222121212111221111111111", "positions_angstrom": [[6.923, 4.166, 13.396], [10.06, 7.42, 6.483], [2.42, 7.739, 7.622], [3.397, 7.895, 9.897], [1.105, 9.414, 12.049], [0.753, 3.523, 9.671], [6.142, 5.69, 10.14], [6.4, 3.985, 7.03], [5.413, 10.25, 10.764], [2.486, 1.562, 11.962], [7.572, 1.18, 12.674], [7.18, 6.887, 6.177], [9.618, 8.591, 7.535], [4.038, 1.486, 12.368], [2.889, 2.609, 8.546], [0.767, 9.684, 10.446], [1.202, 4.184, 11.095], [7.511, 4.963, 9.668], [6.654, 5.325, 6.087], [1.848, 5.674, 10.906], [2.307, 5.9, 5.826], [6.117, 7.909, 5.446], [5.017, 5.135, 11.185], [0.992, 3.598, 7.02], [4.134, 4.166, 10.216], [8.722, 7.001, 5.618], [10.368, 6.256, 13.944], [6.251, 1.048, 8.594], [8.091, 9.01, 7.9], [5.627, 4.358, 12.458], [3.432, 8.661, 8.472], [2.422, 1.132, 10.432], [0.079, 1.669, 17.91], [0.709, 1.144, 8.467], [7.911, 3.807, 10.776], [4.889, 4.062, 7.599], [8.902, 4.9, 11.513], [2.571, 5.163, 8.3], [4.986, 8.916, 6.072], [1.983, 8.032, 12.032], [1.608, 0.193, 9.442], [0.048, 8.856, 13.227], [0.806, 8.001, 5.579], [0.138, 6.085, 7.244], [6.625, 2.439, 6.449], [6.219, 0.46, 13.198], [7.599, 1.07, 11.04], [8.069, 5.302, 12.88], [1.618, 0.337, 12.663], [8.754, 5.934, 10.221], [2.81, 6.987, 11.114], [2.778, 10.134, 8.465], [0.586, 7.626, 14.283], [1.266, 2.675, 8.355], [3.678, 4.028, 8.666], [6.469, 0.862, 6.969], [4.137, 6.345, 11.792], [4.919, 0.095, 12.304], [7.546, 2.702, 13.23], [7.447, 4.266, 8.229], [7.717, 10.283, 6.913], [4.834, 8.659, 7.678], [3.55, 8.438, 5.385], [6.74, 0.229, 9.938], [1.484, 5.181, 7.074], [7.299, 7.582, 7.663], [10.336, 4.403, 11.924], [7.698, 9.513, 9.396], [8.754, 0.413, 13.408], [5.354, 0.035, 6.044], [4.13, 9.424, 13.007], [2.321, 7.546, 6.007], [2.586, 7.846, 18.959], [5.19, 0.844, 18.665], [3.681, 4.351, 22.564], [6.126, 7.846, 22.612], [7.924, 0.751, 18.933], [6.446, 6.094, 20.8], [7.563, 0.846, 21.08], [7.798, 6.078, 16.822], [3.725, 6.09, 20.603], [10.33, 7.466, 18.335], [2.081, 7.861, 14.84], [8.98, 9.593, 20.603], [7.564, 4.345, 21.086], [8.934, 7.846, 22.56], [3.68, 0.846, 22.555], [2.315, 7.843, 21.081], [6.122, 0.841, 22.604], [1.417, 7.939, 17.202], [0.31, 0.331, 15.407], [7.807, 2.596, 16.991], [9.159, 9.485, 18.502], [6.898, 4.639, 14.931], [8.928, 0.848, 22.556], [5.089, 7.812, 18.324], [9.257, 9.813, 14.957], [10.228, 6.093, 22.189], [10.095, 4.521, 18.065], [2.315, 4.345, 21.086], [4.98, 9.592, 22.183], [6.445, 2.596, 20.797], [1.2, 9.594, 20.802], [6.522, 4.261, 17.102], [2.56, 2.64, 16.958], [6.125, 4.341, 22.615], [5.512, 9.738, 16.578], [8.974, 2.599, 20.603], [4.977, 6.092, 22.191], [2.312, 0.846, 21.084], [3.724, 2.602, 20.605], [8.968, 6.065, 18.511], [7.566, 7.843, 21.085], [3.806, 2.638, 18.519], [1.196, 6.093, 20.794], [2.816, 9.467, 16.892], [5.279, 2.527, 16.62], [7.858, 7.949, 18.9], [9.208, 2.814, 18.476], [8.932, 4.351, 22.561], [3.728, 9.591, 20.599], [1.195, 2.594, 20.794], [2.652, 0.798, 18.899], [2.621, 6.25, 16.893], [2.665, 4.353, 19.044], [0.517, 9.706, 17.852], [1.548, 0.798, 16.904], [8.232, 10.073, 16.714], [10.227, 9.593, 22.19], [3.873, 5.973, 18.494], [0.876, 7.842, 22.611], [0.871, 0.846, 22.613], [4.977, 2.594, 22.19], [5.113, 4.232, 18.587], [0.875, 4.342, 22.611], [7.65, 4.396, 18.936], [3.684, 7.844, 22.554], [4.074, 9.579, 18.498], [10.226, 2.594, 22.188], [6.169, 7.734, 16.471], [3.204, 0.914, 15.175], [6.619, 0.895, 17.273], [6.451, 9.592, 20.792], [8.974, 6.096, 20.603], [3.768, 5.949, 15.415], [3.689, 2.661, 15.445], [8.516, 6.277, 14.832], [3.695, 9.415, 14.916], [3.675, 4.306, 14.69], [10.239, 8.05, 15.666], [5.202, 5.825, 16.757], [7.631, 8.009, 14.967], [4.694, 7.571, 15.133], [1.987, 3.103, 12.043]]}, "structure_after_r2SCAN": {"cell_angstrom": [10.5, 10.5, 28.0], "elements": "Si Si O O Si O O Si O Si Si Si O O O O Si Si O O O O Si O O O O O Si O Si O O O O O Si O Si O Si O O O O O O O O O Si O Si Si Si Si O Si O O O O O Si Si O O O O O O Si O O O O O O Hf O O O O O Hf O O Hf O Hf O O Hf O O O Hf Hf O Hf Hf O O Hf O O O O Hf Hf O Hf Hf Hf O O O O Hf O O O O O O O Hf O Hf Hf O O Hf O O O O Hf Hf Hf O Hf O O Ga Ga Sc Sc O O O O O O", "tags": "1001111011100101110100101010010110101001110001111110100011100001001110101122122121122222211111211212222112122221212111122211111121222121212111221111111111", "positions_angstrom": [[7.024, 4.245, 13.362], [10.06, 7.42, 6.483], [2.42, 7.739, 7.622], [3.443, 7.887, 9.883], [1.18, 9.435, 12.047], [0.768, 3.534, 9.674], [6.164, 5.701, 10.118], [6.4, 3.985, 7.03], [5.479, 10.288, 10.764], [2.534, 1.593, 11.947], [7.66, 1.262, 12.638], [7.18, 6.887, 6.177], [9.618, 8.591, 7.535], [4.099, 1.558, 12.295], [2.889, 2.609, 8.546], [0.796, 9.694, 10.455], [1.239, 4.211, 11.086], [7.539, 4.991, 9.65], [6.654, 5.325, 6.087], [1.899, 5.691, 10.875], [2.307, 5.9, 5.826], [6.117, 7.909, 5.446], [5.056, 5.139, 11.173], [0.992, 3.598, 7.02], [4.16, 4.17, 10.209], [8.722, 7.001, 5.618], [10.488, 6.318, 13.976], [6.251, 1.048, 8.594], [8.091, 9.01, 7.9], [5.716, 4.376, 12.428], [3.432, 8.661, 8.472], [2.426, 1.159, 10.42], [0.231, 1.814, 17.862], [0.709, 1.144, 8.467], [7.988, 3.854, 10.751], [4.889, 4.062, 7.599], [8.959, 4.981, 11.46], [2.571, 5.163, 8.3], [4.986, 8.916, 6.072], [2.055, 8.055, 12.024], [1.618, 0.206, 9.445], [0.126, 8.899, 13.226], [0.806, 8.001, 5.579], [0.138, 6.085, 7.244], [6.625, 2.439, 6.449], [6.289, 0.583, 13.172], [7.667, 1.128, 11.001], [8.127, 5.408, 12.815], [1.7, 0.354, 12.656], [8.782, 5.988, 10.15], [2.862, 6.995, 11.11], [2.778, 10.134, 8.465], [0.696, 7.698, 14.302], [1.266, 2.675, 8.355], [3.678, 4.028, 8.666], [6.469, 0.862, 6.969], [4.181, 6.346, 11.793], [4.993, 0.179, 12.285], [7.672, 2.788, 13.199], [7.447, 4.266, 8.229], [7.717, 10.283, 6.913], [4.834, 8.659, 7.678], [3.55, 8.438, 5.385], [6.792, 0.26, 9.934], [1.484, 5.181, 7.074], [7.299, 7.582, 7.663], [10.382, 4.494, 11.904], [7.734, 9.532, 9.393], [8.846, 0.482, 13.35], [5.354, 0.035, 6.044], [4.204, 9.505, 12.975], [2.321, 7.546, 6.007], [2.744, 7.992, 18.918], [5.352, 0.99, 18.638], [3.858, 4.497, 22.523], [6.303, 7.992, 22.571], [8.089, 0.895, 18.892], [6.622, 6.24, 20.759], [7.739, 0.992, 21.038], [7.945, 6.207, 16.778], [3.902, 6.236, 20.562], [10.487, 7.612, 18.318], [2.195, 7.979, 14.819], [9.156, 9.739, 20.562], [7.74, 4.491, 21.045], [9.11, 7.992, 22.519], [3.856, 0.992, 22.514], [2.491, 7.989, 21.04], [6.298, 0.987, 22.564], [1.57, 8.076, 17.188], [0.439, 0.449, 15.364], [7.962, 2.735, 16.959], [9.311, 9.624, 18.465], [7.021, 4.735, 14.891], [9.104, 0.994, 22.515], [5.239, 7.95, 18.299], [9.391, 9.926, 14.924], [10.404, 6.239, 22.148], [10.247, 4.665, 18.008], [2.491, 4.491, 21.045], [5.156, 9.737, 22.142], [6.621, 2.742, 20.756], [1.376, 9.74, 20.76], [6.678, 4.392, 17.075], [2.709, 2.777, 16.91], [6.302, 4.487, 22.574], [5.655, 9.874, 16.57], [9.15, 2.745, 20.562], [5.153, 6.238, 22.15], [2.488, 0.992, 21.043], [3.901, 2.748, 20.564], [9.131, 6.206, 18.469], [7.743, 7.989, 21.044], [3.949, 2.783, 18.477], [1.372, 6.239, 20.753], [2.958, 9.61, 16.848], [5.434, 2.661, 16.571], [8.008, 8.091, 18.846], [9.367, 2.961, 18.433], [9.108, 4.497, 22.52], [3.904, 9.737, 20.558], [1.371, 2.74, 20.753], [2.81, 0.939, 18.843], [2.784, 6.392, 16.859], [2.827, 4.496, 18.996], [0.671, 9.848, 17.818], [1.688, 0.939, 16.855], [8.368, 10.192, 16.674], [10.403, 9.739, 22.149], [4.036, 6.112, 18.46], [1.053, 7.987, 22.57], [1.047, 0.992, 22.572], [5.153, 2.74, 22.149], [5.273, 4.364, 18.546], [1.051, 4.488, 22.57], [7.813, 4.545, 18.898], [3.86, 7.99, 22.513], [4.233, 9.729, 18.455], [10.402, 2.74, 22.147], [6.328, 7.878, 16.457], [3.366, 1.05, 15.114], [6.774, 1.035, 17.25], [6.627, 9.738, 20.751], [9.15, 6.242, 20.562], [3.927, 6.086, 15.392], [3.841, 2.799, 15.408], [8.616, 6.367, 14.79], [3.816, 9.534, 14.898], [3.834, 4.449, 14.659], [10.36, 8.167, 15.665], [5.366, 5.966, 16.724], [7.76, 8.11, 14.923], [4.836, 7.719, 15.128], [2.003, 3.124, 12.037]]}, "run_times": ["melt and quench of 2 cells with the learned potential PET-MAD, 64 runs (154 atoms): 1,962 to 5,348 s each on 4 vCPUs (AMD EPYC, Intel Xeon).", "r²SCAN relaxation, 128 runs (154 atoms): 89 to 797 s each on 16 vCPUs (AMD EPYC, Intel Xeon).", "HSE06 single point, 4 runs (154 atoms): 390 to 873 s each on 16 vCPUs (AMD EPYC, Intel Xeon)."]}